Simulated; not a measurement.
{"formula": "ScCo6Ge4Si2", "space_group": "P6/mmm", "property": "optical response and colour of a metal", "method": {"name": "r²SCAN", "program": "dft", "known_error": "In our tests on 21 metals, its reflectance near 633 nm missed the measured one by 4 percentage points in the median, but by 19 to 28 in copper, TiN and AuAl₂, and in an earlier test by 38 in VN."}, "notes": ["The spectrum is that of independent particles, without local fields or spin–orbit coupling. The free electrons' damping isn't calculated, but taken as 0.1 eV. The transitions between bands are smeared by 0.1 eV, and their lifetimes, which would smooth peaks and dips, are left out.", "A reflectance is a flat surface's at normal incidence, and the colour is that of its mirror reflection in daylight. They and ε are means over polarisations. The film is free-standing and has that mean ε, and the sunlight is AM1.5G. The sphere is far smaller than the wavelength, and a value for a range is a mean over photon energy. The dip is the lowest clear local minimum from 390 to 750 nm, and its place is only rough.", "The lowest plasmon is taken as the first energy at which ε₁ rises through zero with an ε₂ under 2, or under 5 if that zero is sharp. The strongest peak of energy loss can lie far higher. Over 8 eV ε₁ often grazes zero, so the plasmon can be many eV wide, and another zero could have counted. Its energy hasn't been tested against measurement.", "The remaining notes are on the crystal's structure and ground state.", "r²SCAN puts the magnetic metals Cr, Fe and Co too low in energy beside many of their compounds, so one that has been made can seem unstable, most of all where that element is among its competing phases."], "structure": {"cell": {"a": 4.956, "c": 7.597}, "sites": [["Sc", "1a", 0, 0, 0], ["Co", "6i", 0.5, 0, 0.2574], ["Ge", "2c", "1/3", "2/3", 0], ["Ge", "2e", 0, 0, 0.3427], ["Si", "2d", "1/3", "2/3", 0.5]], "relaxed_in": "r²SCAN", "starting_structure": "a calculated one, made by putting other elements into a structure from the Materials Project or the Crystallography Open Database and relaxing it with the learned potential PET-OMat"}, "values": {"unscreened_plasma_energy_of_free_electrons_eV": 3.44, "least_unscreened_plasma_energy_over_polarisations_eV": 2.01, "polarisation_of_plasmon_and_onset": "along c", "lowest_plasmon_eV": 19.92, "interband_onset_eV": null, "reflectance_percent": {"450 nm": 50, "550 nm": 38, "633 nm": 35, "650 nm": 37}, "permittivity_at_633_nm": {"ε1": 4.3, "ε2": 9.3}, "dip_in_reflectance": {"wavelength_nm": 630, "reflectance_percent": 35}, "interband_ε2": {"0.5 eV": 56, "0.75 eV": 34, "1 eV": 27, "1.25 eV": 31, "1.5 eV": 25, "2 eV": 9.4, "3 eV": 15, "5 eV": 15}, "colour_CIELAB": {"L*": 69, "a*": 1, "b*": -11, "C*": 11}, "sunlight_absorbed_by_an_opaque_piece_percent": 47, "daylight_through_a_10_nm_film_percent": 35, "width_of_hyperbolic_range_eV": 0.24, "absorption_of_a_small_sphere_in_water_um2_per_um3": {"400 to 700 nm": 12, "700 to 1350 nm": 5.7}, "mean_interband_ε2_from_800_to_2500_nm": 33}, "ground_state": {"method": "r²SCAN", "program": "dft", "energy_above_hull_meV_per_atom": 58, "magnetic_order": "none"}, "notes_on_the_results": {"notes": ["The free electrons' plasma energy is 3.44 eV (2.0 across c and 5.2 along c). The plasmon is given for light polarised along c, where the crystal conducts best. That polarisation's ε₁ first rises through zero at 1.83 eV, but with an ε₂ of 10 that is too damped to count as a plasmon. The lowest zero that is sharp, or has little loss, is the plasmon at 19.92 eV.", "Up to 8 eV, the mean ε₂ of the transitions between bands has local peaks of 18 at 2.8 eV and 15 at 4.9 eV. For light polarised along c, the ε₂ of the transitions between bands is already over 1 at 0.3 eV, the lowest energy that is looked at, so no onset is given. A clear window, in which it stays under 1 just above the plasmon, is looked for only where the plasmon lies under 5 eV.", "At 633 nm, depending on the polarisation, it reflects 34% across c and 37% along c, a contrast of 3 points.", "Between 0.5 and 5 eV, a small sphere of it in water absorbs with its most prominent peak at 1.83 eV, where its cross-section for each volume is 17 μm² per μm³ and ε is −0.01 + 10i. By 5 eV that cross-section has risen further, to 32. The sphere's plasmon needs ε₁ near −3.5 and a small ε₂.", "From 0.73 eV to 0.97 eV the crystal is hyperbolic: ε₁ is negative for one polarisation and positive for another, and in both larger in size than ε₂. The loss matters least at 0.84 eV, where ε is 26 + 21i across c and −65 + 48i along c. Its lower end is set by the positive ε₁, and just beyond it ε is 22 + 22i across c. Its upper end is set by the positive ε₁, and just beyond it ε is 28 + 29i across c."]}, "run_times": {"this_property": ["r²SCAN single point with independent-particle optics (13 atoms, 486 k-points, 177 bands, k·p interpolation between the k-points): 3.3 min on 4 vCPUs (AMD EPYC)."]}}